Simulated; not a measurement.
{"material": "amorphous Al₆₀Hf₂₈Si₁₂ oxynitride with 30% N", "nominal_atomic_percent": {"Al": 24.21, "Hf": 11.3, "N": 17.89, "O": 41.75, "Si": 4.84}, "how_its_cells_were_made": "The learned potential PET-MAD-S 1.6 cooled 6 melts of about 100 atoms (starting temperature 3800 to 4500 K) at 84 to 99 K/ps, with its pressure corrected to DFT's, to 45% of their starting temperature, and then to 300 K in a few ps. VASP, in r²SCAN+rVV10 without spin, then relaxed each glass's atoms and volume at 0 K. Springs kept the hot anions from pairing. So fast a quench leaves more disorder than a real glass has, and the composition may really crystallise or unmix.", "cells": 6, "density": {"method": "The volume that VASP's r²SCAN+rVV10 gave after the learned potential's quench.", "known_error": "It was 4% from the measured density (root mean square) in 45 oxide glasses and dense films.", "g_per_cm3": 5.28}, "thermal_conductivity": {"method": "Calculated by the harmonic theory of Allen and Feldman, in r²SCAN+rVV10 without spin, by our plane-wave PAW DFT code. That relaxed each cell's atoms again at its volume, to 0.003 eV/Å, and found its force constants by perturbation theory, at 500 eV and Γ. They were interpolated to 4×4×4 wavevectors, with the long-ranged forces of the Born charges. A mode's diffusivity sums its couplings to the others by the heat flux, and we gave that sum's delta function a Gaussian's standard deviation of 1.4 to 1.5 meV, which is four spacings of the lower half of the modes. The modes have Bose–Einstein statistics, and the structure is frozen at every temperature. Anharmonicity, the long free paths of sound waves, any electrons' heat and a film's interfaces are left out.", "known_error": "It usually reads low, and it failed its check on films. For about 55 bulk oxide glasses at room temperature, it gave a median 0.8 of the measured value, and 0.65 to 1.1 for eight in ten. About a quarter of those were measured as diffusivities, which we multiplied by our own heat capacities. For 19 oxide and nitride films the median was 0.8 too, but that range was 0.5 to 1.6, and it predicted the changes between one laboratory's films no better than assuming none. In–Zn and In–Ga–Zn oxides read 0.45 to 0.75, and no oxide of Hf or Zr could be checked. Other temperatures are nearly unchecked, and the cold values can be much lower still, as Si₃N₄'s was at 100 K.", "numerical_tests": "In tests on three to fourteen oxide cells each, other k-points, a higher cutoff or HSE06 moved the value at 300 K by under 2%. Twice the atoms moved Al₂O₃'s by 2%, and SiO₂'s by −1 ± 8%. VASP's force constants, with our own sum, agreed within 3% in two cells.", "at_300_k_w_per_m_k": 0.94, "its_standard_error_over_the_cells": 0.01, "by_cell_at_300_k_w_per_m_k": {"1": 0.951, "2": 0.908, "3": 0.943, "4": 0.948, "5": 0.976, "6": 0.912}, "thermal_diffusivity_at_300_k_mm2_per_s": 0.398, "by_temperature_w_per_m_k": {"100 K": 0.37, "150 K": 0.57, "200 K": 0.729, "250 K": 0.85, "300 K": 0.94, "400 K": 1.06, "500 K": 1.13, "600 K": 1.17}}, "minimum_thermal_conductivity": {"method": "Cahill and Pohl's formula, for comparison, with the speeds of sound from Voigt's averages of VASP's r²SCAN+rVV10 elastic constants. For those a learned potential proposed how the ions follow a strain.", "known_error": "For about 75 oxides and nitrides, the value at 300 K was a median 1.0 times the measured one, and 0.7 to 1.6 for eight in ten. Such cells' Young's moduli average about a fifth under the measured ones, so the speeds are probably a tenth low.", "longitudinal_and_transverse_speeds_km_per_s": [6.37, 3.45], "at_300_k_w_per_m_k": 1.2, "at_high_temperature_w_per_m_k": 1.4}, "thermodynamics": {"method": "Our harmonic sums over the same r²SCAN+rVV10 modes of our DFT code, at constant volume.", "known_error": "They weren't checked against measurements. They leave out anharmonicity, expansion, the glass transition and the configurational entropy.", "heat_capacity_j_per_g_k": {"100 K": 0.148, "150 K": 0.243, "200 K": 0.326, "250 K": 0.393, "300 K": 0.447, "400 K": 0.52, "500 K": 0.565, "600 K": 0.593}, "vibrational_entropy_at_300_k_j_per_k_and_mole_of_atoms": 15.1, "zero_point_energy_mev_per_atom": 86.5}, "vibrations": {"method": "Our sums over the same harmonic r²SCAN+rVV10 modes and Allen–Feldman diffusivities of our DFT code, with the cells pooled. A participation ratio is 1 where all atoms share a mode's energy equally.", "known_error": "They weren't checked against measurements. In four cells of various glasses, VASP's wavenumbers agreed within about 5 cm⁻¹ (root mean square). So small a cell describes the lowest band poorly, and overstates a localised mode's participation ratio.", "columns": ["per cent of the modes", "their mean diffusivity in mm²/s", "per cent of the conductivity at 300 K", "their mean participation ratio at Γ", "per cent of the infrared intensity at Γ, by the Born charges of every cell"], "by_wavenumber_per_cm": {"0 to 100": [5.2, 0.638, 12.5, 0.13, 0.4], "100 to 200": [12.4, 0.416, 18.7, 0.27, 2.3], "200 to 300": [13.7, 0.45, 20.7, 0.43, 5.5], "300 to 400": [13.6, 0.431, 17.6, 0.42, 9.2], "400 to 500": [12.5, 0.371, 12.1, 0.39, 12.8], "500 to 600": [11.7, 0.316, 8.1, 0.36, 18.3], "600 to 700": [10.1, 0.276, 5.0, 0.31, 19.0], "700 to 800": [8.4, 0.256, 3.1, 0.24, 14.2], "800 to 900": [6.7, 0.215, 1.6, 0.16, 8.6], "900 to 1000": [3.8, 0.175, 0.6, 0.09, 6.2], "1000 to 1100": [1.6, 0.117, 0.1, 0.04, 2.9], "1100 to 1200": [0.3, 0.034, 0.0, 0.02, 0.7]}}, "dielectric_response": {"method": "Perturbation theory in r²SCAN+rVV10 by our DFT code, on a shifted 2×2×2 mesh, with the ions' part from the harmonic modes at Γ. One soft mode can dominate that part in a cell, so these are medians over every cell.", "known_error": "These weren't themselves checked against measurements. In 356 oxide cells both constants were a median 2% above those of a method in VASP, whose static constant erred by about 25% against measured oxides. That one was 1.6 to 1.8 times too high for five of nine films with much La or Zr, and only 0.4 to 0.6 of the four highest measured constants, those of Nb₂O₅, SrTa₂O₆, LaLuO₃ and a bismuth borate.", "electronic_dielectric_constant": 3.79, "static_dielectric_constant": 11.5, "mean_born_charges_e": {"Al": 2.82, "Hf": 4.48, "N": -2.52, "O": -2.13, "Si": 3.2}}, "run_times": ["r²SCAN+rVV10 relaxation, perturbation theory with a field and Allen–Feldman sums in our DFT code, 6 runs (99 to 102 atoms): 429 to 606 s each on 16 vCPUs (AMD EPYC)."]}